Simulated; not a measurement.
{"formula": "KNbO(P2O7)", "space_group": "P2_1/c", "property": "lattice thermal conductivity", "of": {"temperature_K": 300}, "method": {"name": "the phonons' Boltzmann equation with three-phonon, four-phonon and isotope scattering, and wave-like tunnelling between branches, on forces from r²SCAN", "program": "The DFT code, phono3py 4.13 and FourPhonon 1.3, with our own scripts for the force constants", "known_error": "In our tests near 300 K, some in PBEsol, crystals that were too anharmonic for this method or had imaginary modes came out at 0.3 to 4 times the measured value."}, "notes": ["An element's sites are numbered in the order in which the structure lists them.", "Wavevectors q are in the reciprocal axes of the conventional cell.", "The remaining notes are on the crystal's structure and ground state.", "A real form can lie above another if it is made at high pressure or temperature. DFT can also misrank two forms, as r²SCAN puts rutile above anatase, and hcp Co above bcc.", "In a wide-gap oxide of Ti, V, Nb, Ta, Mo or W, the gap in r²SCAN is typically 0 to 15% below the measured edge of absorption, by our tests."], "caution": "Some of these results are doubtful; see the notes after them.", "values": {"conductivity_W_per_m_K": null}, "structure": {"cell": {"a": 5.174, "b": 11.831, "c": 12.78, "beta": 113.04}, "sites": [["K", "4e", 0.1742, 0.1351, 0.4447], ["Nb", "4e", 0.4124, 0.1229, 0.1701], ["P", "4e", 0.1086, 0.6898, 0.8506], ["P", "4e", 0.1131, 0.0626, 0.8637], ["O", "4e", 0.0611, 0.1724, 0.7848], ["O", "4e", 0.0636, 0.2186, 0.1203], ["O", "4e", 0.1344, 0.5835, 0.9145], ["O", "4e", 0.177, 0.517, 0.6543], ["O", "4e", 0.2622, 0.5239, 0.3179], ["O", "4e", 0.2805, 0.1046, 0.9806], ["O", "4e", 0.3903, 0.7411, 0.8622], ["O", "4e", 0.4833, 0.6443, 0.186]], "relaxed_in": "r²SCAN", "starting_structure": "a measured one from the Crystallography Open Database"}, "ground_state": {"method": "r²SCAN", "program": "dft", "energy_above_hull_meV_per_atom": 8, "magnetic_order": "none"}, "notes_on_the_results": {"notes": ["The conductivity isn't settled, since the calculation gives its phonons a mean width of 8.6% of their frequencies, which is too wide for the method, whose limit is 8%. That width may be the method's error, since the crystal has stiff bonds, with phonons up to 1308 cm⁻¹, and where such bonds swing, as in a molecular ion, this method can overstate four-phonon scattering. Without four-phonon scattering, whose calculated rates are unsure once they are so high, the mean width would be 4.6%. The fitted force constants give no imaginary phonon.", "The solution itself came to 0.86 W/(m K), as a mean over directions. That and the figures below may be far off, and count as no values. In our tests, crystals that were too anharmonic mostly came out at 0.4 to 0.9 times their measured conductivities, but CuI at 4 times. The force constants were fitted to the forces in 70 randomly displaced supercells, with Born charges found by perturbation theory with r²SCAN.", "By direction, the solution came to 1.10 W/(m K) along a, 0.89 along b and 0.70 along c, and its principal values are 0.58, 0.89 and 1.10. The lowest lies 5° from the normal to a and b.", "The heat capacity is 1.86 MJ/(m³ K). In displacements as large as classical thermal motion's, the cubic forces are 13% of the harmonic ones. The strongest bonds set that figure, which says little of a loosely held atom. Over all the modes, most of which carry little heat, the phonons' widths are on average 8.6% of their frequencies, and would be 4.6% without four-phonon scattering. Four-phonon collisions make 30% of the scattering of those that carry the heat.", "Half of the heat is carried by phonons below 114 cm⁻¹, and nine tenths below 465, in a spectrum that reaches 1308 and whose widest gap runs from 748 to 911. Half is carried by free paths of over 0.92 nm, in modes that hold 4.9% of the heat capacity. Half is carried by phonons that are faster than 1.6 km/s, and half by those that live longer than 0.63 ps. These medians follow whichever modes still carry the heat, so more scattering can raise them.", "By frequency, in steps of 100 cm⁻¹ from zero, the shares of the heat are 47, 13, 15, 12, 3, 3, 1, 0, 0 and 2%, with 4% above 1000. By branch, counted from the lowest at each wavevector, the first 6 carry 12, 9, 3, 10, 3 and 1%, and the other 138 together 61%.", "These are the 8 modes with the largest shares of the heat on this mesh of 81 wavevectors, each with its number of equivalent wavevectors, its frequency, speed and lifetime, and their joint share: branch 4 at q = (0, 1/3, 0), ×2, 47 cm⁻¹, 4.2 km/s, 3.6 ps, 5.7%; branch 1 at q = (1/9, 0, −1/3), ×2, 26 cm⁻¹, 3.1 km/s, 7.7 ps, 5.7%; branch 2 at q = (0, 0, 1/3), ×2, 24 cm⁻¹, 2.4 km/s, 6.7 ps, 3.2%; branch 2 at q = (1/9, 0, −1/3), ×2, 27 cm⁻¹, 2.6 km/s, 4.5 ps, 2.5%; branch 1 at q = (0, 1/3, 1/3), ×4, 30 cm⁻¹, 2.4 km/s, 2.2 ps, 1.8%; branch 1 at q = (0, 1/3, 0), ×2, 21 cm⁻¹, 2.0 km/s, 4.2 ps, 1.6%; branch 4 at q = (0, 0, 1/3), ×2, 34 cm⁻¹, 3.5 km/s, 1.4 ps, 1.4%; branch 1 at q = (0, 0, 1/3), ×2, 17 cm⁻¹, 3.0 km/s, 1.2 ps, 0.9%. The modes nearest Γ also stand for the longer waves that the mesh misses, so their shares, and those of the lowest frequencies, depend on the mesh. The four-phonon rates are sampled at random, so the lifetime and share of a mode that is scattered mostly that way can be far off.", "It would be 23% higher without four-phonon scattering, the same with one isotope of each element, and the same by relaxation times. Tunnelling between modes gives 61% of it, or 0.52 W/(m K), which is left out of the shares of the heat above. Our own correction for the longest sound waves, which phono3py's mesh samples poorly, gives 5% of the conductivity. In grains of 100 nm, whose walls scatter every phonon, it is 0.84 W/(m K), or 98% as much. That includes 0.52 W/(m K) of tunnelling, which was calculated again with the walls' scattering added to the modes' widths. Of the heat in those grains, tunnelling aside, half is carried below 129 cm⁻¹ and nine tenths below 506, and the lowest three branches carry 22%. With tunnelling, the conductivity within such a grain is 1.08 W/(m K) along a, 0.87 along b and 0.68 along c. Tunnelling isn't calculated again for the mean values without four-phonon scattering and with one isotope of each element, but is held at 0.52 W/(m K).", "By the fitted force constants, the lowest optical mode at Γ is 38 cm⁻¹, with 37% of its kinetic energy on O (12% on O8), 30% on K, 20% on Nb and 13% on P; and the lowest mode of the waves that double the cell, at q = (1/2, 0, 0), is 23 cm⁻¹, with 46% of its kinetic energy on O (14% on O8), 35% on K and 11% on Nb. Under 40 cm⁻¹ the fit can be off by tens of cm⁻¹, and can hide a weak instability. A mode can be low because its atoms are heavy, so these shares needn't show which atom is held most loosely.", "At 300 K its phonons are strongly damped. Heat then also shifts their frequencies, which is left out, and can change the value by a third or more. The widths and the four-phonon share may be too high, and the conductivity too low, since the crystal has stiff bonds, with phonons up to 1308 cm⁻¹, and where such bonds swing, as in a molecular ion, this method can overstate four-phonon scattering.", "In its harmonic spectrum, by frozen waves, a mode at Γ or on the zone's boundary is too soft, beside the calculation's noise, to be sure of its frequency or that it's real.", "The remaining notes are on the crystal's structure and ground state.", "The crystal lies 8 meV per atom above another structure of this formula, one from OQMD in space group C2/m."]}, "run_times": {"this_property": ["Drawing of randomly displaced supercells: 5 s on 4 vCPUs (AMD EPYC).", "r²SCAN single point, 74 runs: from 12 s (144 atoms, 1 k-point) to 2.1 min (240 atoms, 4 k-points) on 16 vCPUs, summing to 47 min.", "r²SCAN DFPT permittivity and Born charges with their ground state (48 atoms, 12 k-points, further k-points of its own for the field's response): 87 s on 16 vCPUs (Intel Xeon).", "phono3py and FourPhonon, phonon Boltzmann transport with three-phonon scattering and randomly sampled four-phonon processes, after a fit of force constants to given forces (48 atoms, 81 three-phonon q-points): 19 min on 16 vCPUs (Intel Xeon).", "Together these used 18 vCPU-hours."]}}